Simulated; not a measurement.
{"formula": "Pr2Mn2O3Se2", "space_group": "I4/mmm", "property": "magnetic ground state among collinear orders", "method": {"name": "r²SCAN", "program": "our DFT code", "known_error": "On insulators without a U in our tests, it told rightly whether a magnet has a net moment or is an antiferromagnet in 124 of 135, missed measured ordered moments by 0.4 μB on average, and gave an order to 9 of 22 that really have none. Its competing phases and elements may have used one too. Put on one zero, their energies agreed within 0.13 meV per atom in nine of ten, but about one magnetic run in fifty ended in another state."}, "notes": ["The moments are spins alone, and a site's is that within a sphere whose radius is about 0.4 of its atom's shortest bond.", "Pr is calculated as trivalent, with its 4f electrons held in the core, so their moment and levels are left out. Its PAW file is pslibrary's, regenerated with an added f projector that was set by agreement with VASP.", "Pr's filled 4f level can really lie above the anions' bands, and narrow the gap greatly."], "caution": "Some of these results are doubtful; see the notes after them.", "values": {"magnetic_order_without_4f_moments": "antiferromagnetic", "kind_of_order_is_decided_in_this_method": true, "net_moment_without_4f_moments_μB_per_formula_unit": 0.0, "site_moments_without_4f_moments_μB": {"Mn": [3.9, -3.9]}, "list_of_orders": [{"order": "spins opposed in all of the Mn–Mn pairs at 2.92 Å, none at 4.13 Å and none at 9.48 Å", "energy_meV_per_magnetic_atom": -175}, {"order": "the ground state's order (spins opposed in all of the Mn–Mn pairs at 2.92 Å, none at 4.13 Å and all at 9.48 Å)", "energy_meV_per_magnetic_atom": -175}, {"order": "spins opposed in half of the Mn–Mn pairs at 2.92 Å, all at 4.13 Å and all at 9.48 Å", "energy_meV_per_magnetic_atom": -129}, {"order": "spins opposed in half of the Mn–Mn pairs at 2.92 Å, all at 4.13 Å and none at 9.48 Å", "energy_meV_per_magnetic_atom": -129}, {"order": "parallel spins", "energy_meV_per_magnetic_atom": 0}]}, "structure": {"cell": {"a": 4.085, "c": 19.135}, "sites": [["Pr", "4e", 0, 0, 0.1874], ["Mn", "4c", 0, 0.5, 0], ["O", "2a", 0, 0, 0], ["O", "4d", 0, 0.5, 0.25], ["Se", "4e", 0, 0, 0.4001]], "relaxed_in": "r²SCAN", "starting_structure": "a calculated one from the Materials Project"}, "measured": ["The measured ordered moment of its Mn atoms is 4.22 μB, in a slightly orthorhombic low-temperature phase, at 12 K, by neutron diffraction, on a powder (Free, thesis, 2011). The order that was measured isn't listed here, so this moment says nothing for or against the calculated order.", "An ordered moment that is measured by neutrons includes the orbital part, and in an antiferromagnet is lowered by zero-point fluctuations of the spins, while a calculated one is the spin within a sphere."], "ground_state": {"method": "r²SCAN", "program": "our DFT code", "energy_above_hull_meV_per_atom": 0}, "repeats": [{"of": "relaxation and ground state", "report": ["VASP relaxed Pr₂Mn₂O₃Se₂ again in r²SCAN, from our DFT code's structure but with its own starting spins, with VASP's own PAW files and energies of the elements. Our DFT code's values are in brackets.", "It has space group I4/mmm, with a = 4.085 Å (4.085 Å), c = 19.109 Å (19.135 Å), and no atom shifted by more than 0.004 Å within the cell.", "Formation energy: −2.464 eV per atom (−2.445).", "Volume: 17.72 Å³ per atom (17.74).", "Gap: 1.30 eV (1.30).", "Net moment: 0.00 μB per formula unit (0.00).", "Largest site moment: 3.90 μB (3.90).", "Magnetism: antiferromagnetic, with no net moment. Spins are opposed in all of the Mn–Mn pairs at 2.89 Å and in none at 4.09 Å. The spins form alternating (101) layers, 2.0 Å apart. The pairs that O bridges at over 140° are Mn–O–Mn at 4.09 Å (180°), all parallel. The moments within atomic spheres, whose radii are about 0.4 of each atom's shortest bond and so grow with it, are Mn ±3.90 μB. Pr's 4f moment is left out, since its 4f electrons are held in the core.", "This is the lowest state found from nine collinear starts. On the structure relaxed from parallel spins, rougher runs with fewer k-points give the states these energies in meV per Mn, by the share of Mn–Mn pairs that are opposed: this order (all at 2.92 Å, none at 4.13 Å and all at 9.47 Å), −175; all at 2.92 Å, none at 4.13 Å and none at 9.47 Å, −174; half at 2.92 Å, all at 4.13 Å and all at 9.47 Å, −131; half at 2.92 Å, all at 4.13 Å and none at 9.47 Å, −131; parallel, 0. With each relaxed and with the full k-points, this state lies 185 meV per Mn below parallel spins. The list leaves out further states, from −114 up.", "VASP holds the 4f electrons of Pr in the core too. The f projector that our DFT code uses there was set by agreement with VASP, so this repeat isn't wholly independent."], "run_times": {"this_calculation": ["VASP, r²SCAN single point, 12 runs (spin-polarised): from 2.8 min (9 atoms, 49 k-points, light settings) to 18 min (18 atoms, 64 k-points, light settings) on 4 vCPUs, summing to 1.7 h.", "VASP, r²SCAN single point, 3 runs (spin-polarised, light settings): from 6.2 min (18 atoms, 100 k-points) to 46 min (36 atoms, 50 k-points) on 16 vCPUs, summing to 71 min.", "The learned potential PET-OMat, finite-difference Hessian to precondition DFT's relaxation, 2 runs (9 atoms): 7 to 8 s each on 4 vCPUs (Intel Xeon).", "VASP, r²SCAN relaxation, 2 runs (9 atoms, spin-polarised): 7.8 min (64 k-points, 4 steps) and 8.8 min (49 k-points, 5 steps) on 16 vCPUs.", "VASP, r²SCAN single point with band energies (9 atoms, 128 k-points, bands at 188 k-points, spin-polarised): 8.4 min on 16 vCPUs (Intel Xeon).", "Together these used 33 vCPU-hours."]}}], "notes_on_the_results": {"notes": ["By their coarse meshes of k-points, the list's energies can be several meV off.", "Spins are opposed in all of the Mn–Mn pairs at 2.89 Å and in none at 4.09 Å. The spins form alternating (101) layers, 2.0 Å apart. The pairs that O bridges at over 140° are Mn–O–Mn at 4.09 Å (180°), all parallel.", "This is the lowest state found from nine collinear starts. The list's distances and energies, per Mn, are from rougher runs with fewer k-points, on the structure relaxed from parallel spins. With the two compared states relaxed and with the full k-points, this state lies 185 meV per Mn below parallel spins. The order that is lowest in the list has no final run to set against this one, so the pattern of the opposed spins is in doubt. The list leaves out further states, from −115 up.", "Without a U, the gap in r²SCAN of a compound with moments on an open d shell can be several times too narrow."]}}